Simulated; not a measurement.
{"formula": "La8RuAu2", "space_group": "C2/m", "property": "Mössbauer parameters", "of": {"nucleus": "99Ru"}, "method": {"name": "r²SCAN", "program": "dft", "known_error": "In our tests its isomer shifts missed 11 measured ones by 0.06 mm/s on average, of a range of 1.9."}, "notes": ["The parameters are for atoms at rest. Velocities are for the γ ray of 89.4 keV. The coupling is eQVzz, for the excited level's tabulated quadrupole moment Q of +231 mb (Stone, IAEA, INDC(NDS)-0833, 2021).", "The isomer shift is against Ru metal, from the density at the nucleus by a straight line that is fitted to the measured shifts of 11 sites. Four of those are complex ions, which we calculated in salts of our own choice. We haven't compared this nucleus's calculated couplings with measured ones.", "Spin–orbit coupling is left out, which can move the gradients at and beside Au. In our tests it moved some heavy elements' by next to nothing, and Bi's in Bi₂Se₃ by over half."], "structure": {"cell": {"a": 18.688, "b": 4.865, "c": 7.558, "beta": 91.53}, "sites": [["La", "4i", 0.0904, 0, 0.4737], ["La", "4i", 0.1444, 0, 0.9931], ["La", "4i", 0.2827, 0, 0.6719], ["La", "4i", 0.4875, 0, 0.2245], ["Ru", "2a", 0, 0, 0], ["Au", "4i", 0.3183, 0, 0.2678]], "relaxed_in": "r²SCAN", "starting_structure": "a calculated one from the Alexandria database"}, "values": {"sites": {"Ru": {"isomer_shift_mm_per_s": 0.24, "quadrupole_coupling_mm_per_s": 0.99, "Vzz_1e21_V_per_m2": 12.8, "asymmetry": 0.78, "Vzz_axis": "towards a neighbouring La"}}}, "ground_state": {"method": "r²SCAN", "program": "dft", "energy_above_hull_meV_per_atom": 53, "magnetic_order": "none"}, "notes_on_the_results": {"notes": ["By Löwdin's projections, Ru's d orbitals hold 7.48 electrons, and dxy + dx²−y² − (dxz + dyz)/2 − dz² is +0.04, with z along the axis of Vzz. These counts move charge from anions to cations, so they compare only between sites with like neighbours, and to about 0.03 electron. A positive imbalance makes Vzz more positive, but uneven p orbitals, which aren't counted, often outweigh it."]}, "run_times": {"this_property": ["r²SCAN single point with electric field gradients, 2 runs (11 atoms): 18 s (288 k-points) and 27 s (588 k-points) on 16 vCPUs (AMD EPYC).", "r²SCAN single point (11 atoms, 288 k-points): 24 s on 16 vCPUs (AMD EPYC).", "Together these used 18 vCPU-minutes."]}}